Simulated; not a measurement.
{"formula": "RhIn2Sn", "space_group": "Cmcm", "property": "plasma frequency and Fermi velocity", "method": {"name": "r²SCAN", "program": "The DFT code and BoltzTraP2 26.3.1", "known_error": "In our tests on 28 metals, its plasma frequencies missed the measured ones by 13% in the median and were mostly too high, most of all in the magnets Fe and FeSn, at 1.7 and 2.6 times the measured."}, "notes": ["BoltzTraP2 interpolated the bands from 1454 irreducible k-points. The sums over the Fermi surface are at 300 K, without spin–orbit coupling. The plasma frequency is Drude's, unscreened. All electrons are taken to have one mean free path λ, which isn't calculated. Correlations that make electrons heavier are left out.", "The remaining notes are on the crystal's structure and ground state.", "r²SCAN puts grey tin, the reference for Sn, about 0.1 eV per atom too far below white tin, the metal (against the real difference in Mehl et al., arXiv:2010.07168). So a metal's formation energy can be about 0.1 eV too high for each Sn atom, as our fit to measured intermetallics also finds, with a wide scatter. That changes its energy above the hull only where elemental Sn is a competing phase."], "values": {"plasma_frequency_eV": 4.47, "rms_fermi_velocity_1e5_m_per_s": 7.04, "resistivity_times_mean_free_path_1e-16_ohm_m2": 18.2, "lowest_plasma_frequency_eV": 4.15, "highest_plasma_frequency_eV": 5.03, "resistivity_times_mean_free_path_along_best_axis_1e-16_ohm_m2": 14.8, "resistivity_times_mean_free_path_along_worst_axis_1e-16_ohm_m2": 21.0}, "structure": {"cell": {"a": 3.959, "b": 9.483, "c": 8.964}, "sites": [["Rh", "4c", 0, 0.2215, 0.25], ["In", "8f", 0, 0.3579, 0.5483], ["Sn", "4c", 0, 0.9293, 0.25]], "relaxed_in": "r²SCAN", "starting_structure": "a calculated one from the Alexandria database"}, "ground_state": {"method": "r²SCAN", "program": "dft", "energy_above_hull_meV_per_atom": 118, "magnetic_order": "none"}, "notes_on_the_results": {"notes": ["The plasma frequency is 5.03 eV along a, 4.18 along c and 4.15 along b, with a root mean square of 4.47. On their own k-mesh, these sums have 0.32 states per eV and atom at the Fermi level.", "The resistivity times λ is 14.8 × 10⁻¹⁶ Ω m² along a, 20.1 along b and 21.0 along c, with a harmonic mean of 18.2."]}, "run_times": {"this_property": ["r²SCAN single point with band energies (8 atoms, 320 k-points, bands at 88 k-points): 31 s on 4 vCPUs (Intel Xeon).", "r²SCAN single point with band energies, 6 runs (8 atoms, 320 k-points): from 17 s (bands at 220 k-points) to 30 s (bands at 1,454 k-points) on 16 vCPUs (Intel Xeon), summing to 2.1 min.", "BoltzTraP2, band interpolation and Boltzmann transport, 4 runs (8 atoms, 6 bands): from 4 s (88 irreducible k-points) to 11 s (1,454 irreducible k-points) on 4 vCPUs (AMD EPYC), summing to 25 s.", "Together these used 38 vCPU-minutes."]}}